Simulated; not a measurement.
{"formula": "BiCu3Mn4O12", "space_group": "Im-3", "property": "magnetocrystalline anisotropy and orbital moments", "method": {"name": "r²SCAN with spin–orbit coupling, by second variation with a local stand-in for r²SCAN's exchange–correlation kernel in the spins' response", "program": "dft", "known_error": "On 20 ferromagnetic metals in our tests, given their measured structures and orders, it had the measured easy direction for 15 and the anisotropy constant within a factor of two for 10, but another order can reverse its sign."}, "notes": ["The finest k-mesh has 1,536 points, with 113 empty bands and a smearing of 0.1 eV.", "In the calculated order, spins are opposed in all of the Cu–Mn pairs at 3.16 Å and in none of the Cu–Cu pairs at 3.65 Å. The real crystal's pattern can be another.", "The remaining notes are on the crystal's structure and ground state.", "r²SCAN+U can choose the wrong magnetic order, or give one to a crystal that really has none."], "caution": "The crystal's structure or ground state is in some doubt; see the notes after the results.", "structure": {"cell": {"a": 7.303}, "sites": [["Bi", "2a", 0, 0, 0], ["Cu", "6b", 0, 0.5, 0.5], ["Mn", "8c", 0.25, 0.25, 0.25], ["O", "24g", 0, 0.1812, 0.3014]], "relaxed_in": "r²SCAN+U (U = 3 eV on Cu and 1.7 eV on Mn)", "starting_structure": "a calculated one from the Materials Project"}, "values": {"anisotropy_constant_MJ_per_m3": null}, "ground_state": {"method": "r²SCAN+U", "program": "dft", "energy_above_hull_meV_per_atom": 17, "magnetic_order": "ferrimagnetic"}, "notes_on_the_results": {"notes": ["None of the figures below is given as a value, since it is an oxide or a halide that comes out as a metal, which is often false and then spoils the anisotropy.", "Spin–orbit coupling is added to the collinear state by second variation. In r²SCAN the spin moments within atomic spheres are Cu −0.62, Mn 2.74, O −0.05 μB. This calculation leaves out the U, so its moments and gap differ from the ground state's. The net spin moment gives μ₀M = 0.60 T. The magnetic atoms are taken to be those of Cu and Mn.", "The easiest direction comes out as b. Spins along c cost 0.0004 meV per magnetic atom more, and along a, the hardest, 0.0005. The barrier between the first two is K = 0.0024 MJ/m³, to within about 0.0042 from the k-points and their smearing.", "Orbital moments within atomic spheres, in second variation, with the spins along b and then along c, and positive where parallel to the atom's spin: Bi −0.005 and −0.005; Cu 0.042 and 0.042; Mn −0.014 and −0.014 μB.", "The remaining notes are on the crystal's structure and ground state.", "The crystal's relaxation began in space group C2/m with 20 atoms in the primitive cell, and ended within 0.03 Å of the higher symmetry of space group Im-3.", "The crystal comes out as a metal with its U, which suits insulators: a U favours moments, and an order of charges or orbitals that would open a gap can be missed."]}, "run_times": {"this_property": ["r²SCAN single point with force-theorem magnetic anisotropy, 2 runs (20 atoms, 192 k-points, spin-polarised): 28 s and 7.8 min (1,536-point k-mesh for the non-self-consistent bands) on 16 vCPUs.", "pymatgen, Ewald sums of magnetic dipoles: 1 s on 4 vCPUs (Intel Xeon).", "Together these used 2.2 vCPU-hours."]}}